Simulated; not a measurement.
{"series": "Responses to fields and strains: AlN with n Ca on cation sites and n Si on cation sites, in a cell of 48 formula units, stress-free", "what_changes": "the number n", "about": "These values are gathered from the members' own records, and the series may have further members that aren't given here. A pair of members is compared in the methods that have both. The methods disagree on it if two put it in opposite orders, each by more than any stated margin, and it's otherwise too close to tell if one is within that margin. Signs are counted likewise. A percentage is null where the mean size is within the margin. Agreement between methods doesn't show that they're right.", "quantities": [{"quantity": "the wurtzite phase's static permittivity along c", "methods_and_checks": ["DFT, for one domain at 0 K, from structures that the learned potential PET-MAD proposed. Each functional has its own relaxations. Against measurements, the static permittivity of stress-free cells in r²SCAN+rVV10 had errors of −35 to +15% (9 values) in AlN and its alloys."], "members": [{"member": "n = 0 (Al48N48)", "r²SCAN+rVV10": 9.15, "r²SCAN": 9.17, "PBEsol": 9.79, "LDA": 9.53, "HSE06": 9.15}, {"member": "n = 2 (Al44Ca2Si2N48)", "r²SCAN+rVV10": 9.45, "r²SCAN": 9.48, "PBEsol": 10.12, "LDA": 9.86, "HSE06": 9.43}, {"member": "n = 4 (Al40Ca4Si4N48)", "r²SCAN+rVV10": 9.95, "r²SCAN": 9.96, "PBEsol": 10.65, "LDA": 10.41, "HSE06": 9.87}, {"member": "n = 6 (Al36Ca6Si6N48)", "r²SCAN+rVV10": 9.89, "r²SCAN": 9.92, "PBEsol": 10.6, "LDA": 10.34, "HSE06": 9.82}, {"member": "n = 8 (Al32Ca8Si8N48)", "r²SCAN+rVV10": 10.88, "r²SCAN": 11.27, "PBEsol": 11.51, "LDA": 11.08, "HSE06": 11.45}, {"member": "n = 12 (Al24Ca12Si12N48)", "r²SCAN+rVV10": 12.37, "r²SCAN": 13.09, "PBEsol": 12.61, "LDA": 12.27, "HSE06": 12.39}], "agreement": {"margin": 0.05, "all methods": {"on_each_member's_sign": {"agree": 6, "disagree": 0}, "on_each_pair's_order": {"agree": 14, "disagree": 0, "too_close_to_tell": 1}}, "r²SCAN against r²SCAN+rVV10": {"on_each_member's_sign": {"agree": 6, "disagree": 0}, "on_each_pair's_order": {"agree": 14, "disagree": 0, "too_close_to_tell": 1}, "mean_difference": 0.2, "mean_absolute_difference_as_percent_of_the_mean_size": 1.9, "mean_absolute_difference_in_changes_between_members_as_percent_of_their_mean_size": 22.8}, "PBEsol against r²SCAN+rVV10": {"on_each_member's_sign": {"agree": 6, "disagree": 0}, "on_each_pair's_order": {"agree": 14, "disagree": 0, "too_close_to_tell": 1}, "mean_difference": 0.598, "mean_absolute_difference_as_percent_of_the_mean_size": 5.8, "mean_absolute_difference_in_changes_between_members_as_percent_of_their_mean_size": 12.7}, "LDA against r²SCAN+rVV10": {"on_each_member's_sign": {"agree": 6, "disagree": 0}, "on_each_pair's_order": {"agree": 15, "disagree": 0}, "mean_difference": 0.3, "mean_absolute_difference_as_percent_of_the_mean_size": 3.2, "mean_absolute_difference_in_changes_between_members_as_percent_of_their_mean_size": 17.5}, "HSE06 against r²SCAN+rVV10": {"on_each_member's_sign": {"agree": 6, "disagree": 0}, "on_each_pair's_order": {"agree": 14, "disagree": 0, "too_close_to_tell": 1}, "mean_difference": 0.07, "mean_absolute_difference_as_percent_of_the_mean_size": 1.2, "mean_absolute_difference_in_changes_between_members_as_percent_of_their_mean_size": 17.3}}}, {"quantity": "the wurtzite phase's e33, in C/m²", "methods_and_checks": ["DFT, for one domain at 0 K, from structures that the learned potential PET-MAD proposed. Each functional has its own relaxations. Against measurements, the constants e of stress-free cells in r²SCAN+rVV10 had errors of −13 to +24% (14 values) in AlN and its alloys."], "members": [{"member": "n = 0 (Al48N48)", "r²SCAN+rVV10": 1.51, "r²SCAN": 1.46, "PBEsol": 1.59, "LDA": 1.64, "HSE06": 1.53}, {"member": "n = 2 (Al44Ca2Si2N48)", "r²SCAN+rVV10": 1.49, "r²SCAN": 1.44, "PBEsol": 1.56, "LDA": 1.62, "HSE06": 1.5}, {"member": "n = 4 (Al40Ca4Si4N48)", "r²SCAN+rVV10": 1.52, "r²SCAN": 1.46, "PBEsol": 1.59, "LDA": 1.67, "HSE06": 1.51}, {"member": "n = 6 (Al36Ca6Si6N48)", "r²SCAN+rVV10": 1.42, "r²SCAN": 1.36, "PBEsol": 1.49, "LDA": 1.57, "HSE06": 1.41}, {"member": "n = 8 (Al32Ca8Si8N48)", "r²SCAN+rVV10": 1.04, "r²SCAN": 0.85, "PBEsol": 1.19, "LDA": 1.32, "HSE06": 0.79}, {"member": "n = 12 (Al24Ca12Si12N48)", "r²SCAN+rVV10": 1.0, "r²SCAN": 0.7, "PBEsol": 1.34, "LDA": 1.44, "HSE06": 0.95}], "agreement": {"margin": 0.015, "all methods": {"on_each_member's_sign": {"agree": 6, "disagree": 0}, "on_each_pair's_order": {"agree": 12, "disagree": 2, "too_close_to_tell": 1}}, "r²SCAN against r²SCAN+rVV10": {"on_each_member's_sign": {"agree": 6, "disagree": 0}, "on_each_pair's_order": {"agree": 14, "disagree": 0, "too_close_to_tell": 1}, "mean_difference": -0.118, "mean_absolute_difference_as_percent_of_the_mean_size": 8.9, "mean_absolute_difference_in_changes_between_members_as_percent_of_their_mean_size": 40.9}, "PBEsol against r²SCAN+rVV10": {"on_each_member's_sign": {"agree": 6, "disagree": 0}, "on_each_pair's_order": {"agree": 13, "disagree": 1, "too_close_to_tell": 1}, "mean_difference": 0.13, "mean_absolute_difference_as_percent_of_the_mean_size": 9.8, "mean_absolute_difference_in_changes_between_members_as_percent_of_their_mean_size": 39.2}, "LDA against r²SCAN+rVV10": {"on_each_member's_sign": {"agree": 6, "disagree": 0}, "on_each_pair's_order": {"agree": 13, "disagree": 1, "too_close_to_tell": 1}, "mean_difference": 0.213, "mean_absolute_difference_as_percent_of_the_mean_size": 16.0, "mean_absolute_difference_in_changes_between_members_as_percent_of_their_mean_size": 49.0}, "HSE06 against r²SCAN+rVV10": {"on_each_member's_sign": {"agree": 6, "disagree": 0}, "on_each_pair's_order": {"agree": 12, "disagree": 1, "too_close_to_tell": 2}, "mean_difference": -0.0483, "mean_absolute_difference_as_percent_of_the_mean_size": 4.4, "mean_absolute_difference_in_changes_between_members_as_percent_of_their_mean_size": 37.5}}}, {"quantity": "the wurtzite phase's d33 with its plane clamped, in pm/V", "methods_and_checks": ["DFT, for one domain at 0 K, from structures that the learned potential PET-MAD proposed. Each functional has its own relaxations. Against measurements, the constants d of stress-free cells in r²SCAN+rVV10 had errors of −22 to +28% (9 values) in AlN and its alloys."], "members": [{"member": "n = 0 (Al48N48)", "r²SCAN+rVV10": 3.92, "r²SCAN": 3.81, "PBEsol": 4.48, "LDA": 4.43, "HSE06": 4.02}, {"member": "n = 2 (Al44Ca2Si2N48)", "r²SCAN+rVV10": 4.09, "r²SCAN": 3.98, "PBEsol": 4.67, "LDA": 4.64, "HSE06": 4.17}, {"member": "n = 4 (Al40Ca4Si4N48)", "r²SCAN+rVV10": 4.56, "r²SCAN": 4.4, "PBEsol": 5.18, "LDA": 5.19, "HSE06": 4.58}, {"member": "n = 6 (Al36Ca6Si6N48)", "r²SCAN+rVV10": 4.45, "r²SCAN": 4.3, "PBEsol": 5.08, "LDA": 5.12, "HSE06": 4.45}, {"member": "n = 8 (Al32Ca8Si8N48)", "r²SCAN+rVV10": 3.51, "r²SCAN": 2.93, "PBEsol": 4.3, "LDA": 4.54, "HSE06": 2.77}, {"member": "n = 12 (Al24Ca12Si12N48)", "r²SCAN+rVV10": 3.78, "r²SCAN": 2.78, "PBEsol": 5.39, "LDA": 5.48, "HSE06": 3.66}], "agreement": {"margin": 0.05, "all methods": {"on_each_member's_sign": {"agree": 6, "disagree": 0}, "on_each_pair's_order": {"agree": 9, "disagree": 6}}, "r²SCAN against r²SCAN+rVV10": {"on_each_member's_sign": {"agree": 6, "disagree": 0}, "on_each_pair's_order": {"agree": 14, "disagree": 1}, "mean_difference": -0.352, "mean_absolute_difference_as_percent_of_the_mean_size": 8.7, "mean_absolute_difference_in_changes_between_members_as_percent_of_their_mean_size": 79.0}, "PBEsol against r²SCAN+rVV10": {"on_each_member's_sign": {"agree": 6, "disagree": 0}, "on_each_pair's_order": {"agree": 11, "disagree": 4}, "mean_difference": 0.798, "mean_absolute_difference_as_percent_of_the_mean_size": 19.7, "mean_absolute_difference_in_changes_between_members_as_percent_of_their_mean_size": 79.3}, "LDA against r²SCAN+rVV10": {"on_each_member's_sign": {"agree": 6, "disagree": 0}, "on_each_pair's_order": {"agree": 10, "disagree": 5}, "mean_difference": 0.848, "mean_absolute_difference_as_percent_of_the_mean_size": 20.9, "mean_absolute_difference_in_changes_between_members_as_percent_of_their_mean_size": 100.0}, "HSE06 against r²SCAN+rVV10": {"on_each_member's_sign": {"agree": 6, "disagree": 0}, "on_each_pair's_order": {"agree": 15, "disagree": 0}, "mean_difference": -0.11, "mean_absolute_difference_as_percent_of_the_mean_size": 4.4, "mean_absolute_difference_in_changes_between_members_as_percent_of_their_mean_size": 64.9}}}, {"quantity": "the wurtzite phase's thickness coupling kt², in %", "methods_and_checks": ["DFT, for one domain at 0 K, from structures that the learned potential PET-MAD proposed. Each functional has its own relaxations. Against measurements, the coupling of stress-free cells in r²SCAN+rVV10 had errors of −4 to +94% (7 values) in AlN and its alloys."], "members": [{"member": "n = 0 (Al48N48)", "r²SCAN+rVV10": 6.8, "r²SCAN": 6.4, "PBEsol": 7.6, "LDA": 7.9, "HSE06": 7.1}, {"member": "n = 2 (Al44Ca2Si2N48)", "r²SCAN+rVV10": 6.8, "r²SCAN": 6.4, "PBEsol": 7.5, "LDA": 8.0, "HSE06": 7.0}, {"member": "n = 4 (Al40Ca4Si4N48)", "r²SCAN+rVV10": 7.3, "r²SCAN": 6.8, "PBEsol": 8.0, "LDA": 8.6, "HSE06": 7.3}, {"member": "n = 6 (Al36Ca6Si6N48)", "r²SCAN+rVV10": 6.7, "r²SCAN": 6.2, "PBEsol": 7.5, "LDA": 8.1, "HSE06": 6.7}, {"member": "n = 8 (Al32Ca8Si8N48)", "r²SCAN+rVV10": 3.7, "r²SCAN": 2.4, "PBEsol": 4.8, "LDA": 5.8, "HSE06": 2.1}, {"member": "n = 12 (Al24Ca12Si12N48)", "r²SCAN+rVV10": 3.3, "r²SCAN": 1.7, "PBEsol": 6.1, "LDA": 6.8, "HSE06": 3.1}], "agreement": {"margin": 0.15, "all methods": {"on_each_member's_sign": {"agree": 6, "disagree": 0}, "on_each_pair's_order": {"agree": 11, "disagree": 2, "too_close_to_tell": 2}}, "r²SCAN against r²SCAN+rVV10": {"on_each_member's_sign": {"agree": 6, "disagree": 0}, "on_each_pair's_order": {"agree": 12, "disagree": 0, "too_close_to_tell": 3}, "mean_difference": -0.783, "mean_absolute_difference_as_percent_of_the_mean_size": 13.6, "mean_absolute_difference_in_changes_between_members_as_percent_of_their_mean_size": 29.6}, "PBEsol against r²SCAN+rVV10": {"on_each_member's_sign": {"agree": 6, "disagree": 0}, "on_each_pair's_order": {"agree": 11, "disagree": 1, "too_close_to_tell": 3}, "mean_difference": 1.15, "mean_absolute_difference_as_percent_of_the_mean_size": 19.9, "mean_absolute_difference_in_changes_between_members_as_percent_of_their_mean_size": 39.8}, "LDA against r²SCAN+rVV10": {"on_each_member's_sign": {"agree": 6, "disagree": 0}, "on_each_pair's_order": {"agree": 11, "disagree": 1, "too_close_to_tell": 3}, "mean_difference": 1.77, "mean_absolute_difference_as_percent_of_the_mean_size": 30.6, "mean_absolute_difference_in_changes_between_members_as_percent_of_their_mean_size": 50.3}, "HSE06 against r²SCAN+rVV10": {"on_each_member's_sign": {"agree": 6, "disagree": 0}, "on_each_pair's_order": {"agree": 11, "disagree": 1, "too_close_to_tell": 3}, "mean_difference": -0.217, "mean_absolute_difference_as_percent_of_the_mean_size": 6.6, "mean_absolute_difference_in_changes_between_members_as_percent_of_their_mean_size": 36.4}}}, {"quantity": "the wurtzite phase's C33, in GPa", "methods_and_checks": ["DFT, for one domain at 0 K, from structures that the learned potential PET-MAD proposed. Each functional has its own relaxations. Against measurements, the stiffness of stress-free cells in r²SCAN+rVV10 had errors of −16 to +14% (19 values) in AlN and its alloys."], "members": [{"member": "n = 0 (Al48N48)", "r²SCAN+rVV10": 384.0, "r²SCAN": 384.0, "PBEsol": 354.0, "LDA": 371.0, "HSE06": 381.0}, {"member": "n = 2 (Al44Ca2Si2N48)", "r²SCAN+rVV10": 363.0, "r²SCAN": 363.0, "PBEsol": 335.0, "LDA": 350.0, "HSE06": 360.0}, {"member": "n = 4 (Al40Ca4Si4N48)", "r²SCAN+rVV10": 333.0, "r²SCAN": 332.0, "PBEsol": 307.0, "LDA": 321.0, "HSE06": 331.0}, {"member": "n = 6 (Al36Ca6Si6N48)", "r²SCAN+rVV10": 318.0, "r²SCAN": 317.0, "PBEsol": 294.0, "LDA": 307.0, "HSE06": 316.0}, {"member": "n = 8 (Al32Ca8Si8N48)", "r²SCAN+rVV10": 297.0, "r²SCAN": 289.0, "PBEsol": 276.0, "LDA": 292.0, "HSE06": 285.0}, {"member": "n = 12 (Al24Ca12Si12N48)", "r²SCAN+rVV10": 263.0, "r²SCAN": 252.0, "PBEsol": 249.0, "LDA": 262.0, "HSE06": 259.0}], "agreement": {"margin": 1.5, "all methods": {"on_each_member's_sign": {"agree": 6, "disagree": 0}, "on_each_pair's_order": {"agree": 15, "disagree": 0}}, "r²SCAN against r²SCAN+rVV10": {"on_each_member's_sign": {"agree": 6, "disagree": 0}, "on_each_pair's_order": {"agree": 15, "disagree": 0}, "mean_difference": -3.5, "mean_absolute_difference_as_percent_of_the_mean_size": 1.1, "mean_absolute_difference_in_changes_between_members_as_percent_of_their_mean_size": 9.7}, "PBEsol against r²SCAN+rVV10": {"on_each_member's_sign": {"agree": 6, "disagree": 0}, "on_each_pair's_order": {"agree": 15, "disagree": 0}, "mean_difference": -23.8, "mean_absolute_difference_as_percent_of_the_mean_size": 7.3, "mean_absolute_difference_in_changes_between_members_as_percent_of_their_mean_size": 12.6}, "LDA against r²SCAN+rVV10": {"on_each_member's_sign": {"agree": 6, "disagree": 0}, "on_each_pair's_order": {"agree": 15, "disagree": 0}, "mean_difference": -9.17, "mean_absolute_difference_as_percent_of_the_mean_size": 2.8, "mean_absolute_difference_in_changes_between_members_as_percent_of_their_mean_size": 10.4}, "HSE06 against r²SCAN+rVV10": {"on_each_member's_sign": {"agree": 6, "disagree": 0}, "on_each_pair's_order": {"agree": 15, "disagree": 0}, "mean_difference": -4.33, "mean_absolute_difference_as_percent_of_the_mean_size": 1.3, "mean_absolute_difference_in_changes_between_members_as_percent_of_their_mean_size": 6.8}}}]}